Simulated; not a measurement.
{"formula": "La5Ge3S", "space_group": "P6_3/mcm", "property": "relaxed structure and formation energy", "method": {"name": "r²SCAN", "program": "dft", "known_error": "On alloys and other crystals with few anions or none in our tests, it missed measured formation enthalpies by 0.05 eV per atom and volumes by 1.5% on average. Its competing phases and elements may have used any of our builds. Put on one zero, their energies agreed within 0.13 meV per atom in nine of ten, but about one magnetic run in fifty ended in another state."}, "notes": ["A learned potential took the relaxation's first steps, and DFT finished it. No distortion of lower symmetry was looked for, except any that an order of spins or orbitals brings, so the crystal may be unstable against one.", "The hull is built from a list of measured and predicted phases of these elements, in the same method. Most of those were relaxed by a learned potential and then loosely by DFT, which in a few left the potential's cell as it was.", "The states at the Fermi level are averaged over about 0.1 eV.", "A label such as La1 counts that element's sites, in the structure's order.", "The formation energy is relative to double hcp La, diamond Ge and orthorhombic S₈.", "Our list of phases has no other structure of this formula, so none was compared."], "caution": "Some of these results are doubtful; see the notes after them.", "values": {"formation_energy_eV_per_atom": -1.244, "energy_above_hull_meV_per_atom": 56, "cohesive_energy_eV_per_atom": 5.05, "band_gap_eV": 0.0, "states_at_fermi_level_per_eV_per_atom": 0.52, "unenhanced_sommerfeld_coefficient_mJ_per_K2_per_mol_of_atoms": 1.23, "density_g_per_cm3": 6.12, "volume_Å3_per_atom": 28.46, "magnetic_order": "ferromagnetic", "kind_of_order_is_decided_in_this_method": true, "net_moment_μB_per_formula_unit": 0.94, "dimensions_of_bonding": 3, "is_polar": false, "nearest_neighbours_Å": {"La–S": 2.91, "La–Ge": 3.17}, "neighbours": {"La1": "6 Ge at 3.32 Å and 8 La (2 at 3.54 and 6 at 3.90 Å)", "La2": "2 S at 2.91 Å, 5 Ge (2 at 3.17, 1 at 3.23 and 2 at 3.77 Å) and 6 La (4 at 3.90 and 2 at 4.00 Å)", "Ge": "9 La (7 at 3.17 to 3.32 and 2 at 3.77 Å)", "S": "6 La at 2.91 Å [SLa₆ octahedron, angles 87 to 93°]"}, "lowest_mixture_of_other_formulas": [{"formula": "La4Ge3", "space_group": "I-43d", "share_of_atoms": 0.605, "formation_energy_eV_per_atom": -0.974, "structure_is_by_analogy": true}, {"formula": "La3GeS2", "space_group": "Immm", "share_of_atoms": 0.333, "formation_energy_eV_per_atom": -2.004, "structure_is_by_analogy": true}, {"formula": "La7Ge3", "space_group": "P6_3mc", "share_of_atoms": 0.062, "formation_energy_eV_per_atom": -0.696, "structure_is_from": "Alexandria"}], "energy_above_that_mixture_meV_per_atom": 56}, "structure": {"cell": {"a": 9.146, "c": 7.073}, "sites": [["La", "4d", "1/3", "2/3", 0], ["La", "6g", 0.2523, 0, 0.25], ["Ge", "6g", 0.605, 0, 0.25], ["S", "2b", 0, 0, 0]], "relaxed_in": "r²SCAN", "before_relaxation": {"source": "a guess, made by putting other elements into another crystal's structure, and relaxing or resizing it with learned potentials", "space_group": "P6_3/mcm", "cell": {"a": 9.069, "c": 7.093}, "sites": [["La", "4d", "1/3", "2/3", 0], ["La", "6g", 0.2529, 0, 0.25], ["Ge", "6g", 0.6011, 0, 0.25], ["S", "2b", 0, 0, 0]]}}, "notes_on_the_results": {"notes": ["The relaxed crystal is itself among the listed phases, one built by analogy with a form of La₅Pb₃S.", "DFT often gives a metal weak moments that the real one lacks, so this one's may not be real."]}, "run_times": {"relaxation_and_ground_state": ["The learned potential PET-MAD, first guess at the structure, which DFT may not use (18 atoms): 13 s on 4 vCPUs (AMD EPYC).", "r²SCAN single point, 6 runs (18 atoms): from 8 s (80 k-points, light settings) to 60 s (80 k-points, spin-polarised, light settings) on 4 vCPUs, summing to 3.7 min.", "r²SCAN single point, 7 runs: from 10 s (18 atoms, 96 k-points, spin-polarised, light settings) to 38 s (18 atoms, 80 k-points, spin-polarised, light settings) on 16 vCPUs, summing to 2.1 min.", "r²SCAN relaxation, 2 runs (18 atoms, 96 k-points): 16 s (4 steps) and 23 s (spin-polarised, 5 steps) on 16 vCPUs.", "r²SCAN single point with band energies (18 atoms, 252 k-points, bands at 68 k-points, spin-polarised): 33 s on 16 vCPUs (AMD EPYC).", "Together these used 69 vCPU-minutes."]}}